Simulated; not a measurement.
{"material": "perovskite SrZrO₃ with 2 Ca for Sr in 8 formula units, with its cations in a quasi-random order, stress-free", "wanted": "its permittivity, soft modes and gap, as a capacitor's dielectric", "series": ["perovskite SrMO₃ with 2 Ca for Sr in 8 formula units, with its cations in a quasi-random order, stress-free: M changes", "perovskite AZrO₃ with 2 Ca for A in 8 formula units, with its cations in a quasi-random order, stress-free: A changes", "perovskite SrZrO₃ with 2 M for Sr in 8 formula units, with its cations in a quasi-random order, stress-free: M changes", "perovskite SrZrO₃ with n times 1 Ca for Sr, with its cations in a quasi-random order, stress-free: the share changes"], "method": "Plane-wave PAW DFT in VASP 6.6.1 (a patched build, r10), at 0 K and without spin, in a neutral periodic cell, Sr₆Ca₂Zr₈O₂₄. It has a cutoff of 600 eV, mostly the GW potentials, a correction for Pulay stress, and 8 k-points, moved a quarter of a step off Γ. Its cations' order is the one in that cell whose pair correlations are nearest to a random alloy's. The learned potential PET-MAD searched for distortions from 34 shaken starts, and PBEsol relaxed its lowest 2 minima and went on from the lowest. As the cell repeats, its added Ca atoms form endless rows of sites under 4 Å apart. Each functional relaxed the atoms and the lattice itself, and went on downhill wherever a vibration at Γ was unstable, alone or with a strain, whose stiffness was taken from the learned potential. So only distortions with this cell's period were tried. Force constants are by central differences: along all 117 directions in PBEsol, and along the soft and polar ones (19 in r²SCAN+rVV10 and 21 in the LDA) in the others, with PBEsol's between the rest. Optical permittivities and Born charges are by perturbation theory, which VASP doesn't have for meta-GGAs. So each permittivity that is labelled r²SCAN+rVV10 has that functional's structure and forces, but PBEsol's optical part and Born charges on that structure. For fields of 1 MV/cm, the atoms are relaxed at fixed strain under the field's forces on their zero-field Born charges, with the symmetry that the field leaves. Gaps are on a finer mesh through Γ. A hybrid's is for the r²SCAN+rVV10 structure, as PBEsol's gap there plus the hybrid's change from it on a coarse mesh. The dielectric-dependent hybrid is PBE0 with its share of exact exchange set to 1 over PBEsol's mean optical permittivity there.", "definitions": "Permittivities are relative and at fixed strain, for one domain with classical ions at 0 K, and have no part from moving walls, hopping defects or carriers. a, b and c are the conventional axes of the ideal perovskite structure, as this cell deforms them. Where it shears them, values along a, b and c are along the three perpendicular directions that lie nearest to them. A mean is a third of the trace. A numerical range is for every force constant being 0.1 eV/Å² stiffer or softer, and a permittivity is given as over a value where a direction that carries a dipole is too flat to resolve. The permittivity between two fields is the change in electric displacement over the change in field, each applied to the relaxed cell. An axis's soft mode is the lowest transverse vibration that gives at least a tenth of the ions' permittivity along it, or else the one that gives most. Where several give about a tenth, a slight change in the forces can change which that is. A negative frequency is an imaginary one. A polar distortion is one that allows a polarisation which the ions on their ideal sites wouldn't, and may be only a dopant's off-centring. Shifts are from the nearest ideal sites, less the anions' mean shift. Their polarisation has no part from the electrons, and includes that of the atoms that move around a dopant or vacancy, which isn't ferroelectricity. Space groups hold within 0.012 Å, and coordinations are Hoppe's effective ones. A cell's framework is the bonds of the cations on Zr's sites, up to 1.3 times each one's mean length. The cell counts as its phase while it keeps most of the ideal framework's bonds, gains few others, and keeps roughly its shape, so it may be tilted, distorted, or rebuilt around a dopant.", "known_errors": ["Against measurements, where the first method is judged by marks that were set beforehand. In these checks alone, a cell with any polar distortion counts as having a 1/ε of 0, since none of the measured crystals is ferroelectric.", "1/ε of zirconates, hafnates, scandates and like perovskites at room temperature, in r²SCAN+rVV10, PBEsol and the LDA: 22 values are off by a mean 10%, 13% and 11%, or with signs −2.5%, −8% and −2.3% (mark 20%). That passes.", "1/ε between undoped oxides or their axes, in r²SCAN+rVV10, PBEsol and the LDA: 20 changes are off by 23%, 24% and 26% of their mean size (mark 50%); the sign is right in 20, 20 and 20 of 20 (mark 80%). That passes. Scored again afterwards, with each polar cell's own permittivity: 20 changes are off by 24%, 26% and 26% of their mean size; the sign is right in 20, 19 and 20 of 20.", "1/ε with doping or alloying, in rutile, perovskites and MgO, where Al in rutile has only a sign, in r²SCAN+rVV10, PBEsol and the LDA: 7 changes are off by 132%, 122% and 136% of their mean size (mark 50%); the sign is right in 8, 5 and 7 of 10 (mark 80%). That misses. Scored again afterwards, with each polar cell's own permittivity: 7 changes are off by 62%, 72% and 63% of their mean size; the sign is right in 8, 6 and 7 of 10.", "The permittivity in a field has no check against measurements for such oxides.", "Undoped oxides' soft modes at room temperature, in r²SCAN+rVV10, PBEsol and the LDA: 11 values are off by a mean 17%, 27% and 15%, or with signs −14%, −27% and −9% (mark 15%). That misses.", "Undoped oxides' lattice constants at room temperature, in r²SCAN+rVV10, PBEsol and the LDA: 12 values are off by a mean 0.2%, 0.3% and 1.2%, or with signs −0.2%, −0.3% and −1.2% (mark 0.5%). That passes.", "Undoped oxides' optical permittivity, which for the first method is PBEsol's on its structure, in r²SCAN+rVV10, PBEsol and the LDA: 7 values are off by a mean 15%, 16% and 15%, or with signs 15%, 16% and 15% (mark 10%). That misses.", "Undoped oxides' gaps, mostly optical ones, in HSE06, the dielectric-dependent hybrid, r²SCAN+rVV10, PBEsol and the LDA: 18 values are off by a mean 8%, 6%, 29%, 42% and 40%, or with signs −2.6%, 3.0%, −29%, −42% and −40% (mark 10%); 11 changes are off by 38%, 20%, 38%, 48% and 43% of their mean size (mark 50%); the sign is right in 10, 11, 10, 9 and 10 of 11 (mark 80%). That passes.", "A ferroelectric cell's permittivity is that of one frozen domain. So a dopant or strain that makes it more polar can lower it here, and yet raise it at room temperature, by bringing the Curie point nearer. No such permittivity has a check against measurements.", "A finer k-mesh moved a soft mode's force constant by up to 0.1 eV/Å² in rutile, anatase and SrTiO₃, which is about 3% of a permittivity of 100, and 30% of one of 1,000. Equivalent axes can differ by as much. Four cases were repeated whole on finer meshes, which moved their gaps by under 1%.", "In the first 63 repeats in Quantum ESPRESSO, with other potentials, PBEsol's 1/ε differed by a median 3%. Soft crystals differed more: KTaO₃'s permittivity was about 330 here and 2,500 there, and BaO's 109 and 75.", "A doped cell is one arrangement, and not an average over them. So the arrangement, and the cell's shape, can decide the sign of a change, and of a trend with the share.", "The learned potential slightly favours polar forms. Of the first 135 cells that were searched again from another seed, two ended lower, by 1 and 4 meV per formula unit. "], "static_permittivity_along_a_b_c": {"r²SCAN+rVV10": [30.3, 35.5, 38.8], "PBEsol": [32.2, 38.8, 43.3], "LDA": [28.6, 33.3, 38.6]}, "mean_static_permittivity": {"r²SCAN+rVV10": 34.9, "PBEsol": 38.1, "LDA": 33.5}, "optical_permittivity_along_a_b_c": {"PBEsol on the r²SCAN+rVV10 structure": [4.71, 4.67, 4.65], "PBEsol": [4.71, 4.67, 4.65], "LDA": [4.71, 4.67, 4.64]}, "along c (the most polarisable axis in PBEsol)": {"static_permittivity's_numerical_range": {"r²SCAN+rVV10": [37.3, 40.5], "PBEsol": [41.3, 45.8], "LDA": [37.0, 40.5]}, "permittivity_between_fields_of_±1_MV_per_cm": {"r²SCAN+rVV10": 38.6, "PBEsol": 42.7, "LDA": 38.9}, "polarisation_gained_in_each_field_uC_per_cm2": {"r²SCAN+rVV10": [3.33, 3.33], "PBEsol": [3.7, 3.7], "LDA": [3.35, 3.35]}, "energy_stored_in_each_field_J_per_cm3": {"r²SCAN+rVV10": [1.67, 1.67], "PBEsol": [1.84, 1.84], "LDA": [1.67, 1.67]}}, "soft_mode_along_a_b_c_per_cm": {"r²SCAN+rVV10": [213, 104, 111], "PBEsol": [155, 101, 103], "LDA": [214, 107, 108]}, "its_share_of_the_ions'_permittivity": {"r²SCAN+rVV10": [0.3, 0.11, 0.33], "PBEsol": [0.12, 0.11, 0.37], "LDA": [0.31, 0.13, 0.37]}, "the_cell's_lowest_and_highest_optical_vibration_per_cm": {"PBEsol": [67, 771]}, "gap_eV": {"r²SCAN+rVV10": 4.36, "PBEsol": 3.82, "LDA": 3.85, "HSE06": 5.43, "dielectric-dependent hybrid": 5.85}, "dielectric-dependent_hybrid's_share_of_exact_exchange": 0.214, "space_group": {"r²SCAN+rVV10": "P2_1/m", "PBEsol": "P2_1/m", "LDA": "P2_1/m"}, "a_b_c_A": {"r²SCAN+rVV10": [4.086, 4.074, 4.071], "PBEsol": [4.077, 4.064, 4.059], "LDA": [4.044, 4.028, 4.023]}, "angles_deg": {"r²SCAN+rVV10": [90.0, 90.0, 90.8], "PBEsol": [90.0, 90.0, 90.9], "LDA": [90.0, 90.0, 91.0]}, "volume_per_formula_unit_A3": {"r²SCAN+rVV10": 67.75, "PBEsol": 67.24, "LDA": 65.52}, "mean_polar_shift_of_Zr_along_a_b_c_A": {"r²SCAN+rVV10": [0.0, 0.0, 0.0], "PBEsol": [0.0, 0.0, 0.0], "LDA": [0.0, 0.0, 0.0]}, "mean_angle_at_the_anions_that_join_octahedra_deg": {"r²SCAN+rVV10": 152.7, "PBEsol": 152.2, "LDA": 151.3}, "what_explains_them_in_r²SCAN+rVV10": {"by_element": {"Ca": {"mean_bond_A": 2.509, "shortest_bond_A": 2.387, "coordination": 6.5, "largest_shift_A": 0.26, "mean_PBEsol_born_charge_along_a_b_c_e": [2.66, 2.33, 2.41]}, "Sr": {"mean_bond_A": 2.635, "shortest_bond_A": 2.47, "coordination": 7.5, "largest_shift_A": 0.23, "mean_PBEsol_born_charge_along_a_b_c_e": [2.48, 2.52, 2.43]}, "Zr": {"mean_bond_A": 2.098, "shortest_bond_A": 2.076, "coordination": 6.0, "largest_shift_A": 0.04, "mean_PBEsol_born_charge_along_a_b_c_e": [5.94, 5.87, 5.9]}, "O": {"largest_shift_A": 0.59, "mean_PBEsol_born_charge_along_a_b_c_e": [-2.82, -2.78, -2.78]}}, "framework's_bonds": {"ideal": 48, "lost": 0, "new": 0}, "valence_edge": {"over_the_mean_potential_at_the_oxygen_cores_eV": 121.44, "elements'_shares": {"O": 0.95}}, "conduction_edge": {"over_the_mean_potential_at_the_oxygen_cores_eV": 125.81, "elements'_shares": {"Zr": 0.85, "O": 0.07, "Sr": 0.07}}}, "changes": {"from": "perovskite SrZrO₃, stress-free", "1000 over the mean static permittivity": {"r²SCAN+rVV10": -0.4, "PBEsol": -0.6, "LDA": -0.7, "methods_agree_on_the_sign": "too close to tell"}, "the permittivity between fields of ±1 MV/cm along the most polarisable axis": {"r²SCAN+rVV10": 2.7, "PBEsol": 3.3, "LDA": 3.8, "methods_agree_on_the_sign": "yes"}, "the gap, in eV": {"r²SCAN+rVV10": 0.06, "PBEsol": 0.06, "LDA": 0.05, "HSE06": 0.08, "dielectric-dependent hybrid": 0.08, "methods_agree_on_the_sign": "yes"}}, "r²SCAN+rVV10_structure": {"cell_A": [[8.172, -0.056, 0.0], [-0.056, 8.147, 0.0], [0.0, 0.0, 8.142]], "fractional_positions": {"Ca": "0.9861 0.0291 0.0000; 0.0139 0.9709 0.5000", "Sr": "0.9813 0.5141 0.0000; 0.0187 0.4859 0.5000; 0.4755 0.0139 0.0000; 0.5245 0.9861 0.5000; 0.4857 0.5178 0.0000; 0.5143 0.4822 0.5000", "Zr": "0.2461 0.2466 0.2505; 0.2461 0.2466 0.7495; 0.2485 0.7517 0.2499; 0.2485 0.7517 0.7501; 0.7515 0.2483 0.2501; 0.7515 0.2483 0.7499; 0.7539 0.7534 0.2495; 0.7539 0.7534 0.7505", "O": "0.2947 0.2801 0.0000; 0.9991 0.2887 0.2062; 0.2016 0.9982 0.1974; 0.1918 0.2058 0.5000; 0.9991 0.2887 0.7938; 0.2016 0.9982 0.8026; 0.2283 0.6962 0.0000; 0.0009 0.7113 0.2938; 0.2847 0.4988 0.2953; 0.2722 0.8100 0.5000; 0.0009 0.7113 0.7062; 0.2847 0.4988 0.7047; 0.7278 0.1900 0.0000; 0.4983 0.2087 0.2855; 0.7984 0.0018 0.3026; 0.7717 0.3038 0.5000; 0.4983 0.2087 0.7145; 0.7984 0.0018 0.6974; 0.8082 0.7942 0.0000; 0.5017 0.7913 0.2145; 0.7153 0.5012 0.2047; 0.7053 0.7199 0.5000; 0.5017 0.7913 0.7855; 0.7153 0.5012 0.7953"}}, "run_times": ["a search with the learned potential PET-MAD, 3 runs (20 to 40 atoms): 64 to 130 s each on 16 vCPUs (AMD EPYC, Intel Xeon).", "PBEsol relaxation in VASP, 3 runs (40 atoms): 257 to 424 s each on 32 vCPUs (AMD EPYC, Intel Xeon).", "PBEsol forces on displaced atoms in VASP, 5 runs (40 atoms): 892 to 1,606 s each on 32 vCPUs (AMD EPYC, Intel Xeon).", "r²SCAN+rVV10 relaxation in VASP (40 atoms): 1,088 s on 32 vCPUs (Intel Xeon).", "PBEsol permittivity and Born charges by perturbation theory in VASP, 2 runs (40 atoms): 1,368 to 2,228 s each on 32 vCPUs (AMD EPYC, Intel Xeon).", "r²SCAN+rVV10 forces on displaced atoms in VASP, 4 runs (40 atoms): 798 to 1,255 s each on 32 vCPUs (AMD EPYC).", "r²SCAN+rVV10 relaxation under constant forces in VASP (40 atoms): 1,131 s on 32 vCPUs (AMD EPYC).", "r²SCAN+rVV10 levels on a fine mesh in VASP (40 atoms): 1,093 s on 32 vCPUs (AMD EPYC).", "PBEsol relaxation under constant forces in VASP (40 atoms): 398 s on 32 vCPUs (AMD EPYC).", "PBEsol levels on a fine mesh in VASP, 2 runs (40 atoms): 345 to 498 s each on 32 vCPUs (Intel Xeon).", "LDA relaxation in VASP (40 atoms): 559 s on 32 vCPUs (AMD EPYC).", "LDA forces on displaced atoms in VASP, 3 runs (40 atoms): 197 to 1,462 s each on 32 vCPUs (AMD EPYC, Intel Xeon).", "LDA permittivity and Born charges by perturbation theory in VASP (40 atoms): 1,957 s on 32 vCPUs (AMD EPYC).", "LDA relaxation under constant forces in VASP (40 atoms): 248 s on 32 vCPUs (AMD EPYC).", "LDA levels on a fine mesh in VASP (40 atoms): 436 s on 32 vCPUs (AMD EPYC).", "HSE06 single point in VASP, 3 runs (20 to 40 atoms): 479 to 937 s each on 32 vCPUs (AMD EPYC, Intel Xeon).", "dielectric-dependent hybrid single point in VASP (40 atoms): 738 s on 32 vCPUs (Intel Xeon).", "PBEsol relaxation in VASP, 4 runs (20 atoms): 86 to 218 s each on 16 vCPUs (AMD EPYC, Intel Xeon).", "PBEsol forces on displaced atoms in VASP, 4 runs (20 atoms): 511 to 692 s each on 16 vCPUs (AMD EPYC, Intel Xeon).", "r²SCAN+rVV10 relaxation in VASP, 2 runs (20 atoms): 686 to 877 s each on 16 vCPUs (AMD EPYC).", "PBEsol permittivity and Born charges by perturbation theory in VASP, 2 runs (20 atoms): 721 to 764 s each on 16 vCPUs (AMD EPYC).", "r²SCAN+rVV10 forces on displaced atoms in VASP, 4 runs (20 atoms): 710 to 871 s each on 16 vCPUs (AMD EPYC, Intel Xeon).", "LDA relaxation in VASP, 2 runs (20 atoms): 154 to 265 s each on 16 vCPUs (AMD EPYC).", "LDA forces on displaced atoms in VASP, 3 runs (20 atoms): 176 to 689 s each on 16 vCPUs (AMD EPYC).", "PBEsol levels on a fine mesh in VASP, 2 runs (20 atoms): 126 to 223 s each on 16 vCPUs (AMD EPYC)."]}